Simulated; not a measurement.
{"formula": "MnAu2Zn5", "space_group": "I4/mmm", "property": "magnetic moments under pressure", "method": {"name": "r²SCAN, from cells of slightly less and more volume with the shape and atoms relaxed, at 0 K", "program": "dft", "known_error": "In our tests of r²SCAN on three strongly magnetic metals, the net moment's fall with pressure was within 12% of the measured one in two of them, but three times too small in YFe₂, and in 29 crystals whose d ln m/d ln V was 1 or more, another meta-GGA found no magnetic order in half, and typically differed by a factor of two in the rest."}, "notes": ["The values leave out spin–orbit coupling.", "The remaining notes are on the crystal's structure and ground state.", "r²SCAN can give a metal moments that are too large, or that the real one lacks, and can choose the wrong order."], "values": {"log_moment_slope_with_log_volume": 0.75, "hydrostatic_bulk_modulus_GPa": 106}, "structure": {"cell": {"a": 3.97, "c": 15.142}, "sites": [["Mn", "2a", 0, 0, 0], ["Au", "4e", 0, 0, 0.234], ["Zn", "2b", 0, 0, 0.5], ["Zn", "8g", 0, 0.5, 0.1187]], "relaxed_in": "r²SCAN", "starting_structure": "a calculated one from the Alexandria database"}, "ground_state": {"method": "r²SCAN", "program": "dft", "energy_above_hull_meV_per_atom": 66, "magnetic_order": "antiferromagnetic"}, "notes_on_the_results": {"notes": ["With 2% less and more volume (steps of 0.02 in ln V), and the shape and atoms relaxed, in the same magnetic order, the pressure changes by +2.24 and −2.00 GPa, which is a bulk modulus of 106 GPa. Each 1% of volume changes a by 0.32% and c by 0.36%.", "The integral of the spin density's size, which is 0.54 μB per atom, changes by −1.53% when squeezed and by +1.46% when stretched, so d ln m/d ln V is 0.75."]}, "run_times": {"this_property": ["r²SCAN relaxation in a fixed cell, 7 runs (16 atoms, 392 k-points, spin-polarised): from 30 s (3 steps) to 65 s (2 steps) on 16 vCPUs (Intel Xeon), summing to 5.3 min."]}}